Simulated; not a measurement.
{"property": "core-level binding energies and their shifts (XPS)", "surface": "fluorinated monoclinic HfO₂(001), with 7.6 bridging F per nm²", "species": "Hhfac (hexafluoroacetylacetone (enol)), after a reaction on the surface. It is split into C5HF6O2 (bonded to the surface's Hf) and H (bonded to the surface's O). Within the adsorbate 1 O–H bond opened.", "structure_from": "r²SCAN+rVV10 in our DFT code relaxed it, after a search with a learned potential. That search was for the whole adsorbate and met this product on the way, so other products may lie lower, and the barrier to it wasn't calculated. In that functional it lies at -1.77 eV from the clean slab and the free adsorbate.", "series": ["Core levels of the products of the adsorption of Hhfac on monoclinic HfO₂(001), changing how the surface is ended"], "slab": "The slab was cut from the bulk crystal, with 4 trilayers, of which the lowest is held. Water was split on it, at places that were sought with the learned potential PET-MAD and ranked in r²SCAN+rVV10, and each OH was then replaced by F. Its back has the same ending, which is held too. Here its cell has 22 F, 58 O, 32 Hf, 5 C and 2 H in all, on 1.06 nm², which makes 0.95 of the added species per nm². A form in which half of the F have changed places with O is lower by about 0.01 eV for each F. The clean face is metastable, as a rearranged form of a slab of 104 atoms lies about 0.2 eV lower in r²SCAN+rVV10.", "definition": "A binding energy is the energy that takes one electron out of that atom's core shell, with the other electrons relaxed and the nuclei held, as in the main line of an X-ray photoelectron spectrum (XPS). It counts from the clean face's vacuum level, with the substrate's own lines held where they are on the clean face, as spectra are aligned in practice. A measured spectrum counts from the sample's Fermi level, and so lies several eV lower, so it's the distances between the lines here, the substrate's included, that compare with one. A shift is this line less the other, so that a positive one is a higher binding energy. Its initial-state part is the change in the depth of the shell's Kohn–Sham level without a hole, and its final-state part is the rest, which is negative where the hole is better screened. Satellites, multiplets and vibrations are left out.", "method": "Plane-wave PAW DFT in VASP 6.6.1, in r²SCAN, HSE06 and PBEsol, all on that one structure, with a cutoff of 450 eV, real-space projectors, Gaussian smearing of 0.05 eV, the Γ point, and the Coulomb kernel cut off across the vacuum. The PAW files are F, O, Hf_sv_GW, C and H. Each energy is the difference of two self-consistent total energies, with and without the hole (ΔSCF). The hole is spherical and has no spin, and the rest of the core is frozen. The runs have no spin. The electron leaves the slab. Our own classical correction turns the thin slab, with a hole in every cell, into a thick solid with one hole. It treats the hole as a charge in a layered dielectric (after Komsa and Pasquarello, Phys. Rev. Lett. 110, 095505, 2013), whose permittivity is the slab's own answer to a field in r²SCAN. With a hole the bands' fillings are held, with few or no empty bands, so VASP's warnings of too few bands and of their order are expected. The energy is minimised until a step gains under 3 meV, or for at most 16 steps (twice, if those still gain over 30), in PBEsol from the ground state's orbitals, and then in each other functional from the last one's. That aims at the state which grows out of the ground state, though where the hole pulls an empty level down, electrons can drift into it. Charges are Bader's, from critic2, and count the hole's own. They're only a rough guide to a shift, since a hole makes its atom's basin swell, and the border between two atoms of one element moves easily. So a species' gain of Bader electrons overstates what the hole draws from the slab, most of all where its atom is bonded to the surface. A bond here is a distance within about 0.4 Å of the sum of two covalent radii.", "scale": "The calculation gives only differences, so each functional is made to match one measured line of each element, which no shift depends on: F 1s at 694.31 eV in HF gas (as given by Beach, 1985); O 1s at 539.9 eV in H2O gas (as given by Ozaki et al., 2016); C 1s at 290.84 eV in CH4 gas (as given by Wang and Chong, 2025); Hf 4f7/2 at 14.2 eV from the Fermi level in hafnium (as given by the X-Ray Data Booklet), with HSE06 made to match r²SCAN on HfCl4 gas instead. ", "known_errors": "Our lab check was on OH, water and small molecules on oxides, half of them on TiO₂. r²SCAN missed 14 measured shifts between two lines of one element in one sample by 0.30 eV on average, or 11% of their mean size (HSE06 by 0.31 eV and PBEsol by 0.29 eV), and by 1.1 at most, and had the right sign in 14 of the 14 of 0.2 eV or more. It missed 4 distances between lines of unlike elements by 0.34 eV on average, or 0.16% (HSE06 by 0.26 eV and PBEsol by 0.53 eV), and by 0.5 at most. That met our own marks. It had no case like this one, with such a species on this sort of substrate, so these values' errors may be larger. A transition metal's own line in a compound is less sure: r²SCAN missed 6 measured shifts of Ti, Cr, Fe and Co between gases by 0.45 eV on average, or 18% (HSE06 by 0.30 eV). The scale of Hf is set in a metallic crystal, and carries over to other materials less well. On such scales r²SCAN's binding energies of gases were off from measurements by -0.1 to +0.1 eV for Sn, -1.2 to -0.3 eV for Ti, -1.1 to -0.3 eV for Cr, +0.3 to +0.4 eV for Fe and +0.2 to +0.9 eV for Co (at most 0.3%), and no other element was tested. A distance between such a line and another element's has that error too, and shifts between like compounds should be surer. On the molecules by which we chose the PAW files, r²SCAN's shifts differed on average from those of all-electron PySCF, whose whole core relaxes, by 0.03 eV for F (3%; 8 molecules; 0.01 eV in the final-state part alone), 0.03 eV for O (2%; 8 molecules; 0.05 eV in the final-state part alone), 0.05 eV for C (1%; 10 molecules; 0.03 eV in the final-state part alone) and 0.04 eV for Hf (2%; 3 molecules; 0.25 eV in the final-state part alone). In tests on a few insulators and semiconductors, a line moved by 0.03 eV on average and 0.16 at most with the holes twice as far apart, at the same coverage (21 holes, in PBEsol); by 0.03 eV on average and 0.10 at most with a thicker slab (9 holes, in PBEsol); by 0.01 eV on average and 0.08 at most with a finer k-mesh (15 holes, in PBEsol); by 0.03 eV on average and 0.13 at most with a cutoff of 600 eV and exact projectors (9 holes, in r²SCAN). Between our thin slabs of one compound, the distance of the substrate's own lines from each other varies by up to about 0.4 eV (0.7 in SrTiO₃). No shift of a surface species from a free molecule was checked against measurements, and such a one also has the error of the face's vacuum level. The lines are for this coverage, and include the field of the species in the other cells. In three PBEsol tests outside metals, a quarter of the coverage moved a line by 0.14 to 0.37 eV, or 14 to 27% of the species' change to the vacuum level. A line also depends on its structure: bonds 0.02 Å shorter moved one molecule's Hf 4f by 0.22 eV.", "substrate": {"about": "Its own lines are of a hole on one atom near the clean slab's middle, which is only 5 Å under its outermost atoms, moved by their initial-state shifts to the mean of that element's atoms there.", "binding_energy_eV": {"Hf 4f7/2": {"r²SCAN": 22.56, "HSE06": 22.59, "PBEsol": 22.15}, "O 1s": {"r²SCAN": 536.44, "HSE06": 536.48, "PBEsol": 536.52}}, "standard_deviation_of_those_atoms'_levels_in_r²SCAN_eV": {"Hf": 0.04, "O": 0.17}, "electronic_permittivity_in_the_slab's_middle_in_r²SCAN": 4.3, "change_of_the_vacuum_level_from_the_clean_face's_in_r²SCAN_eV": -0.48}, "lines": [{"line": "F 1s", "atom": "F1", "which_is": "F in C5HF6O2, bonded to C, and to Hf of the surface", "atoms_like_it_with_itself": 1, "bond_lengths_ang": {"C": [1.39], "surface Hf": [2.48]}, "height_over_the_clean_face's_outermost_heavy_atom_ang": 1.1, "binding_energy_eV": {"r²SCAN": 694.06, "HSE06": 694.13, "PBEsol": 693.92}, "shifts": [{"from": "free Hhfac's F bonded to C (the mean of 6 such atoms, at 694.49 eV in r²SCAN, which lie from 694.41 to 694.63)", "eV": {"r²SCAN": -0.43, "HSE06": -0.41, "PBEsol": -0.53}, "initial-state_part_in_r²SCAN_eV": 1.04, "final-state_part_in_r²SCAN_eV": -1.47}], "in_r²SCAN": {"bader_charge_without_and_with_the_hole_e": [-0.67, 0.04], "species'_gain_of_bader_electrons_with_the_hole": 0.09, "correction_for_the_hole's_images_already_included_eV": 3.38}}, {"line": "O 1s", "atom": "O2", "which_is": "O in C5HF6O2, bonded to C, and to Hf of the surface", "atoms_like_it_with_itself": 2, "bond_lengths_ang": {"C": [1.26], "surface Hf": [2.16]}, "height_over_the_clean_face's_outermost_heavy_atom_ang": 1.0, "binding_energy_eV": {"r²SCAN": 537.87, "HSE06": 537.84, "PBEsol": 537.87}, "shifts": [{"from": "the substrate's own line", "eV": {"r²SCAN": 1.43, "HSE06": 1.36, "PBEsol": 1.35}, "initial-state_part_in_r²SCAN_eV": 0.66, "final-state_part_in_r²SCAN_eV": 0.77}, {"from": "free Hhfac's O bonded to C", "eV": {"r²SCAN": -1.04, "HSE06": -1.07, "PBEsol": -1.08}, "initial-state_part_in_r²SCAN_eV": 0.21, "final-state_part_in_r²SCAN_eV": -1.25}], "in_r²SCAN": {"bader_charge_without_and_with_the_hole_e": [-1.22, -0.73], "species'_gain_of_bader_electrons_with_the_hole": 0.18, "range_of_the_like_atoms'_initial-state_shifts_from_this_one_eV": [0.0, 0.17], "correction_for_the_hole's_images_already_included_eV": 3.36}}, {"line": "C 1s", "atom": "C3", "which_is": "C in C5HF6O2, bonded to O and 2 C", "atoms_like_it_with_itself": 2, "bond_lengths_ang": {"O": [1.26], "C": [1.39, 1.54]}, "height_over_the_clean_face's_outermost_heavy_atom_ang": 2.1, "doubt": "Its energy was slow to settle, probably as electrons drifted into a level that the hole pulls down. So every functional's value may include some or all of that transfer, and a measured line may be split, or lie higher. ", "binding_energy_eV": {"r²SCAN": 293.31, "HSE06": 293.56, "PBEsol": 293.17}, "shifts": [{"from": "free Hhfac's C bonded to O and 2 C (the mean of 2 such atoms, at 294.40 eV in r²SCAN, which lie from 294.33 to 294.47)", "eV": {"r²SCAN": -1.09, "HSE06": -1.04, "PBEsol": -1.14}, "initial-state_part_in_r²SCAN_eV": 0.28, "final-state_part_in_r²SCAN_eV": -1.37}], "in_r²SCAN": {"bader_charge_without_and_with_the_hole_e": [0.82, -0.26], "species'_gain_of_bader_electrons_with_the_hole": 0.18, "range_of_the_like_atoms'_initial-state_shifts_from_this_one_eV": [0.0, 0.3], "correction_for_the_hole's_images_already_included_eV": 3.45}}, {"line": "F 1s", "atom": "F4", "which_is": "F in C5HF6O2, bonded to C", "atoms_like_it_with_itself": 3, "bond_lengths_ang": {"C": [1.33]}, "height_over_the_clean_face's_outermost_heavy_atom_ang": 3.1, "binding_energy_eV": {"r²SCAN": 693.81, "HSE06": 693.87, "PBEsol": 693.73}, "shifts": [{"from": "free Hhfac's F bonded to C (the mean of 6 such atoms, at 694.49 eV in r²SCAN, which lie from 694.41 to 694.63)", "eV": {"r²SCAN": -0.68, "HSE06": -0.66, "PBEsol": -0.72}, "initial-state_part_in_r²SCAN_eV": 0.13, "final-state_part_in_r²SCAN_eV": -0.81}], "in_r²SCAN": {"bader_charge_without_and_with_the_hole_e": [-0.65, 0.08], "species'_gain_of_bader_electrons_with_the_hole": 0.09, "range_of_the_like_atoms'_initial-state_shifts_from_this_one_eV": [-0.02, 0.08], "correction_for_the_hole's_images_already_included_eV": 3.68}}, {"line": "F 1s", "atom": "F5", "which_is": "F in C5HF6O2, bonded to C", "atoms_like_it_with_itself": 2, "bond_lengths_ang": {"C": [1.32]}, "height_over_the_clean_face's_outermost_heavy_atom_ang": 2.2, "binding_energy_eV": {"r²SCAN": 694.18, "HSE06": 694.25, "PBEsol": 694.08}, "shifts": [{"from": "free Hhfac's F bonded to C (the mean of 6 such atoms, at 694.49 eV in r²SCAN, which lie from 694.41 to 694.63)", "eV": {"r²SCAN": -0.31, "HSE06": -0.28, "PBEsol": -0.37}, "initial-state_part_in_r²SCAN_eV": 0.7, "final-state_part_in_r²SCAN_eV": -1.01}], "in_r²SCAN": {"bader_charge_without_and_with_the_hole_e": [-0.65, 0.08], "species'_gain_of_bader_electrons_with_the_hole": 0.09, "range_of_the_like_atoms'_initial-state_shifts_from_this_one_eV": [0.0, 0.1], "correction_for_the_hole's_images_already_included_eV": 3.5}}, {"line": "C 1s", "atom": "C6", "which_is": "C in C5HF6O2, bonded to 3 F and C", "atoms_like_it_with_itself": 1, "bond_lengths_ang": {"F": [1.33, 1.34, 1.34], "C": [1.54]}, "height_over_the_clean_face's_outermost_heavy_atom_ang": 3.0, "binding_energy_eV": {"r²SCAN": 298.02, "HSE06": 298.32, "PBEsol": 297.77}, "shifts": [{"from": "free Hhfac's C bonded to 3 F and C (the mean of 2 such atoms, at 298.93 eV in r²SCAN, which lie from 298.76 to 299.11)", "eV": {"r²SCAN": -0.91, "HSE06": -0.88, "PBEsol": -0.95}, "initial-state_part_in_r²SCAN_eV": 0.12, "final-state_part_in_r²SCAN_eV": -1.03}], "in_r²SCAN": {"bader_charge_without_and_with_the_hole_e": [1.86, 0.9], "species'_gain_of_bader_electrons_with_the_hole": 0.11, "correction_for_the_hole's_images_already_included_eV": 3.62}}, {"line": "C 1s", "atom": "C7", "which_is": "C in C5HF6O2, bonded to 3 F and C", "atoms_like_it_with_itself": 1, "bond_lengths_ang": {"F": [1.32, 1.33, 1.39], "C": [1.55]}, "height_over_the_clean_face's_outermost_heavy_atom_ang": 2.1, "doubt": "Its energy was slow to settle, probably as electrons drifted into a level that the hole pulls down. So every functional's value may include some or all of that transfer, and a measured line may be split, or lie higher. ", "binding_energy_eV": {"r²SCAN": 298.44, "HSE06": 298.78, "PBEsol": 298.15}, "shifts": [{"from": "free Hhfac's C bonded to 3 F and C (the mean of 2 such atoms, at 298.93 eV in r²SCAN, which lie from 298.76 to 299.11)", "eV": {"r²SCAN": -0.49, "HSE06": -0.42, "PBEsol": -0.57}, "initial-state_part_in_r²SCAN_eV": 0.75, "final-state_part_in_r²SCAN_eV": -1.24}], "in_r²SCAN": {"bader_charge_without_and_with_the_hole_e": [1.84, 0.91], "species'_gain_of_bader_electrons_with_the_hole": 0.13, "correction_for_the_hole's_images_already_included_eV": 3.47}}, {"line": "C 1s", "atom": "C8", "which_is": "C in C5HF6O2, bonded to H and 2 C", "atoms_like_it_with_itself": 1, "bond_lengths_ang": {"H": [1.08], "C": [1.39, 1.4]}, "height_over_the_clean_face's_outermost_heavy_atom_ang": 2.5, "binding_energy_eV": {"r²SCAN": 290.69, "HSE06": 290.73, "PBEsol": 290.67}, "shifts": [{"from": "free Hhfac's C bonded to H and 2 C", "eV": {"r²SCAN": -1.1, "HSE06": -1.1, "PBEsol": -1.14}, "initial-state_part_in_r²SCAN_eV": 0.13, "final-state_part_in_r²SCAN_eV": -1.23}], "in_r²SCAN": {"bader_charge_without_and_with_the_hole_e": [0.12, -1.21], "species'_gain_of_bader_electrons_with_the_hole": 0.15, "correction_for_the_hole's_images_already_included_eV": 3.48}}, {"line": "Hf 4f7/2", "atom": "Hf9", "which_is": "surface Hf bonded to 5 O and 2 F, and to O of the species", "atoms_like_it_with_itself": 1, "bond_lengths_ang": {"O": [2.03, 2.16, 2.19, 2.22, 2.31], "F": [2.06, 2.17], "species O": [2.24]}, "height_over_the_clean_face's_outermost_heavy_atom_ang": -1.4, "binding_energy_eV": {"r²SCAN": 23.35, "HSE06": 23.41, "PBEsol": 22.88}, "shifts": [{"from": "the substrate's own line", "eV": {"r²SCAN": 0.79, "HSE06": 0.82, "PBEsol": 0.73}, "initial-state_part_in_r²SCAN_eV": 0.58, "final-state_part_in_r²SCAN_eV": 0.21}], "in_r²SCAN": {"bader_charge_without_and_with_the_hole_e": [2.74, 2.91], "correction_for_the_hole's_images_already_included_eV": 2.98}}, {"line": "O 1s", "atom": "O10", "which_is": "surface O bonded to H and 2 Hf", "atoms_like_it_with_itself": 1, "bond_lengths_ang": {"H": [0.96], "Hf": [2.03, 2.16]}, "height_over_the_clean_face's_outermost_heavy_atom_ang": -0.1, "binding_energy_eV": {"r²SCAN": 538.38, "HSE06": 538.42, "PBEsol": 538.32}, "shifts": [{"from": "the substrate's own line", "eV": {"r²SCAN": 1.94, "HSE06": 1.94, "PBEsol": 1.8}, "initial-state_part_in_r²SCAN_eV": 0.82, "final-state_part_in_r²SCAN_eV": 1.12}], "in_r²SCAN": {"bader_charge_without_and_with_the_hole_e": [-1.28, -0.79], "correction_for_the_hole's_images_already_included_eV": 3.09}}, {"line": "Hf 4f7/2", "atom": "Hf11", "which_is": "surface Hf bonded to 4 O and 2 F, and to F of the species", "atoms_like_it_with_itself": 1, "bond_lengths_ang": {"O": [1.92, 2.04, 2.11, 2.15], "F": [2.09, 2.13], "species F": [2.48]}, "height_over_the_clean_face's_outermost_heavy_atom_ang": -1.1, "binding_energy_eV": {"r²SCAN": 22.73, "HSE06": 22.77, "PBEsol": 22.32}, "shifts": [{"from": "the substrate's own line", "eV": {"r²SCAN": 0.17, "HSE06": 0.18, "PBEsol": 0.17}, "initial-state_part_in_r²SCAN_eV": -0.14, "final-state_part_in_r²SCAN_eV": 0.31}], "in_r²SCAN": {"bader_charge_without_and_with_the_hole_e": [2.65, 2.83], "correction_for_the_hole's_images_already_included_eV": 2.98}}, {"line": "Hf 4f7/2", "atom": "Hf12", "which_is": "surface Hf bonded to 4 O and 2 F, and to O of the species", "atoms_like_it_with_itself": 1, "bond_lengths_ang": {"O": [1.94, 2.07, 2.17, 2.31], "F": [2.1, 2.17], "species O": [2.16]}, "height_over_the_clean_face's_outermost_heavy_atom_ang": -1.0, "binding_energy_eV": {"r²SCAN": 22.67, "HSE06": 22.71, "PBEsol": 22.24}, "shifts": [{"from": "the substrate's own line", "eV": {"r²SCAN": 0.1, "HSE06": 0.12, "PBEsol": 0.09}, "initial-state_part_in_r²SCAN_eV": -0.12, "final-state_part_in_r²SCAN_eV": 0.22}], "in_r²SCAN": {"bader_charge_without_and_with_the_hole_e": [2.69, 2.85], "correction_for_the_hole's_images_already_included_eV": 3.04}}], "agreement_of_the_functionals": {"shifts_whose_sign_they_agree_on": 12, "shifts_whose_sign_they_disagree_on": 0, "other_shifts_within_0.1_eV_of_zero_in_one_or_more": 1, "their_mean_span": "0.08 eV, or 10% of the shifts' mean size"}, "clean_face's_top_atoms'_binding_energies_in_r²SCAN_eV": ["F bonded to 2 Hf, 0.0 Å deep: 690.91", "Hf bonded to 4 O and 2 F, 1.1 Å deep: 22.73", "O bonded to 2 Hf, 0.2 Å deep: 535.68", "Hf bonded to 5 O and 2 F, 1.4 Å deep: 22.87", "O bonded to 3 Hf, 1.7 Å deep: 536.38", "O bonded to 4 Hf, 2.5 Å deep: 536.84", "F bonded to 2 Hf, 0.6 Å deep: 691.46"], "structure": {"about": "In Å, with z along the outward normal. The atoms with lines are numbered, and the rest of the species and the slab's nearest atoms follow.", "cell_ang": [[10.179, 0.0, 0.0], [0.0, 10.368, 0.0], [0.0, 0.0, 25.0]], "atoms": ["F1 0.00 0.00 0.00", "O2 -0.23 -5.06 -0.07", "C3 -0.67 -4.50 0.98", "F4 -1.02 -6.62 1.96", "F5 1.78 -0.57 1.11", "C6 -1.53 -5.39 1.89", "C7 0.50 -0.87 0.96", "C8 -0.45 -3.18 1.35", "Hf9 1.93 -2.72 -2.49", "O10 2.86 -4.22 -1.24", "Hf11 -1.02 -0.04 -2.25", "Hf12 -1.01 -5.25 -2.07", "C 0.32 -2.34 0.53", "O 0.93 -2.71 -0.49", "F -0.15 -0.57 2.08", "F -2.78 -5.48 1.41", "F -1.61 -4.90 3.14", "H -0.89 -2.80 2.26", "H 2.28 -4.59 -0.55", "O -2.35 1.01 -1.35", "O -2.43 -4.15 -1.34", "O 0.28 -3.84 -2.85", "Hf 4.15 -5.35 -2.31", "O 0.26 1.45 -2.81", "F 0.90 -0.96 -2.25", "F -1.83 -1.63 -1.16", "F -2.01 -6.83 -1.11", "O -1.56 -1.56 -3.61", "O -2.02 0.96 -3.88", "O -1.54 -6.73 -3.56", "F 0.80 -6.44 -1.92", "F 3.25 -1.64 -1.14", "O 1.25 -2.11 -4.47", "O 3.50 -1.60 -3.59", "O -2.05 -4.21 -3.86", "O 3.05 -4.27 -3.80", "F 3.17 -6.75 -1.12", "O 5.37 -3.84 -2.84", "O 2.86 -9.32 -1.33", "Hf -3.04 2.40 -2.53", "Hf -3.06 -2.76 -2.53", "Hf -0.46 -3.16 -4.79"]}, "run_times": ["the ground state of a slab in VASP, in PBEsol and then r²SCAN and then HSE06, with its answer to a field (119 atoms): 2,069 s on 16 vCPUs (Intel Xeon).", "a core hole of a slab in VASP, in PBEsol and then r²SCAN and then HSE06, 12 runs (119 atoms): 1,603 to 2,436 s each on 16 vCPUs (AMD EPYC, Intel Xeon)."]}